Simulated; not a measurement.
{"formula": "C18H26CuN4O8S2", "space_group": "P-1", "property": "refractive index and optical absorption", "method": {"name": "r²SCAN+rVV10 by independent particles, moved to HSE06's gap, without excitons, local fields, phonons or spin–orbit coupling", "program": "dft", "known_error": "We have no test on magnets, and in our tests on 54 other crystals with direct gaps over 1.2 eV, it missed the refractive index measured below the gap by 3% on average."}, "notes": ["In a magnet one shift for all transitions is crude, and those within an ion's own shell, which colour many such crystals, are missing. Local fields would lower the index and the absorption most for light polarised perpendicular to its chains.", "The onsets share the error of HSE06's gap. In our tests on nine magnetic oxides of copper, HSE06's gap was always wider than the measured one, by 1.4 eV on average.", "Coordinates of k are in the reciprocal axes of the conventional cell.", "The remaining notes are on the crystal's structure and ground state.", "r²SCAN binds monovalent Cu in oxides too weakly against divalent Cu and the metal, by about 0.1 eV for each Cu atom in our test against measurement. So it makes Cu₂O unstable against CuO and Cu, though the real one is stable.", "Without a U, the gap in r²SCAN+rVV10 of a compound with moments on an open d shell can be several times too narrow.", "r²SCAN+rVV10 can choose the wrong magnetic order, or give one to a crystal that really has none."], "caution": "Some of these results are doubtful; see the notes after them.", "values": {"refractive_index_at_long_wavelengths": 1.71, "electronic_permittivity": 2.93, "refractive_index_at_589_nm": 1.75, "refractive_index_at_589_nm_by_polarisation": {"at 16° from a": 1.59, "at 47° from c": 1.75, "at 36° from b": 1.89}, "birefringence_at_long_wavelengths": 0.262, "birefringence_at_589_nm": 0.301, "abbe_number": 23, "onset_of_direct_absorption_at_1_per_μm_eV": 3.32, "onset_above_band_gap_eV": 0.29, "onset_of_direct_absorption_at_10_per_μm_eV": 3.58, "direct_absorption_at_589_nm_per_μm": 0, "efficiency_of_an_ideal_solar_cell_0.5_μm_thick_by_direct_absorption_percent": 1.3}, "structure": {"cell": {"a": 6.855, "b": 8.364, "c": 9.419, "alpha": 86.9, "beta": 77.57, "gamma": 83.95}, "sites": [["N", "2i", 0.0182, 0.7746, 0.6172], ["N", "2i", 0.2832, 0.8876, 0.9793], ["H", "2i", -0.0223, 0.4725, 0.3367], ["H", "2i", 0.0465, 0.7824, 0.3914], ["H", "2i", 0.1186, 0.9775, 0.6751], ["H", "2i", 0.1663, 0.3863, 0.4309], ["H", "2i", 0.1721, 0.6243, 0.1257], ["H", "2i", 0.1932, 0.3531, 0.2431], ["H", "2i", 0.1938, 0.3523, 0.0243], ["H", "2i", 0.2161, 0.8949, 0.4558], ["H", "2i", 0.2561, 0.6835, 0.4551], ["H", "2i", 0.3158, 0.886, 0.0803], ["H", "2i", 0.3705, 0.966, 0.913], ["H", "2i", 0.4643, 0.8052, 0.7077], ["H", "2i", 0.483, 0.5374, 0.6073], ["Cu", "1a", 0, 0, 0], ["C", "2i", 0.0259, 0.8793, 0.7152], ["C", "2i", 0.0864, 0.3686, 0.3456], ["C", "2i", 0.1406, 0.7852, 0.471], ["C", "2i", 0.2441, 0.6023, 0.0134], ["C", "2i", 0.2558, 0.4516, 0.957], ["C", "2i", 0.3154, 0.7308, 0.9232], ["C", "2i", 0.3399, 0.4283, 0.8103], ["C", "2i", 0.4054, 0.7062, 0.7777], ["C", "2i", 0.4169, 0.5546, 0.7212], ["O", "2i", 0.0656, 0.1285, 0.1543], ["O", "2i", 0.1378, 0.1858, 0.8091], ["O", "2i", 0.3648, 0.259, 0.5828], ["O", "2i", 0.4978, 0.1294, 0.7857], ["S", "2i", 0.3362, 0.2368, 0.7399]], "relaxed_in": "r²SCAN+rVV10", "starting_structure": "a measured one from the Crystallography Open Database"}, "ground_state": {"method": "r²SCAN+rVV10", "program": "dft", "energy_above_hull_meV_per_atom": 191, "magnetic_order": "ferromagnetic", "kind_of_order_is_decided_in_this_method": false}, "notes_on_the_results": {"notes": ["Every transition is moved up by 1.65 eV, which makes the least direct gap 3.32 eV, as in HSE06. The band gap in HSE06 is 3.03 eV, and without a phonon or the flip of a spin nothing is absorbed between the two.", "The transition across r²SCAN+rVV10's least direct gap, at the zone-boundary point k = (0, 0.5, 0.5), is forbidden or nearly so: its Kane energy 2|p|²/m is under 0.01 eV. The first transition at that point whose mean Kane energy is 1 eV or more lies 2.28 eV higher.", "Some polarisation reaches 1 per μm at 3.32 eV, but from 4.82 to 5.10 eV none does, and only at 5.27 eV do they all. The first polarisation lies at 18° from b and the last at 33° from b, 24° apart. In between, the strongest absorption falls back to 0.00 per μm, at 4.98 eV.", "Up to 10 eV, the mean ε₂, smoothed, has peaks of 1.2 at 3.7 eV and 4.2 at 6.9 eV.", "Sunlight (AM1.5G) offers 1.7 mA/cm² above the band gap of 3.03 eV, of which a film 500 nm thick on a mirror, with no reflection at its front, absorbs 0.5 by direct transitions. With only the radiative loss of a perfect absorber with that gap, a film's efficiency would be 1.3%.", "A weaker band lies below the main absorption, and the onset at 1 per μm may be either's.", "The remaining notes are on the crystal's structure and ground state.", "Its volume ends 6% smaller than in the measured structure from which it began. The calculation leaves out thermal and zero-point expansion.", "The magnetic order is undecided, since the lowest states are too close to rank with confidence.", "The gap depends on the order: in r²SCAN+rVV10 and on the same k-points, another state, with opposed spins and no net moment, has a gap that is 0.08 eV wider."]}, "run_times": {"this_property": ["HSE06 single point with band energies (59 atoms, 18 k-points, bands at 7 k-points, spin-polarised): 76 s on 32 vCPUs (AMD EPYC).", "r²SCAN+rVV10 single point with independent-particle optics, 2 runs (59 atoms, 96 k-points, spin-polarised): 2.6 min (1 k-point for the optics, 75 empty bands) and 42 min (134 empty bands) on 16 vCPUs (AMD EPYC).", "Together these used 13 vCPU-hours."]}}